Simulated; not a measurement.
{"formula": "PdPtTeO6", "space_group": "P-31c", "property": "magnetic ordering temperature, exchange couplings and magnons", "method": {"name": "r²SCAN linear response, with a classical Monte Carlo", "program": "The DFT code and UppASD 6.0.2", "known_error": "On insulators it came within a fifth of the measured ordering temperature for 10 of 16 in our first test, but within a quarter for only 3 of 11 in a second, where it gave 0.5 to 5 times the measured one."}, "notes": ["The spins are turned slightly, with all the electrons free to relax, and the energy is mapped on E = −Σ J e·e over pairs of unit vectors, so a positive J favours parallel spins.", "The magnons are from linear spin-wave theory without anisotropy.", "The response is on a k-mesh of 144 points, with 192 empty bands and a smearing of 0.05 eV.", "The Curie–Weiss temperature is much rougher than an ordering temperature, and can have the wrong sign where couplings compete.", "A coupling's neighbours are the number of such pairs that an atom of its first site has, on average.", "With the same couplings, quantum spins S would have mean-field and Curie–Weiss temperatures (S + 1)/S times as large as these classical ones.", "The values leave out spin–orbit coupling.", "The remaining notes are on the crystal's structure and ground state.", "r²SCAN can choose the wrong magnetic order, or give one to a crystal that really has none."], "caution": "Some of these results are doubtful; see the notes after them.", "structure": {"cell": {"a": 5.194, "c": 9.192}, "sites": [["Pd", "2b", 0, 0, 0], ["Pt", "2c", "1/3", "2/3", 0.25], ["Te", "2d", "2/3", "1/3", 0.25], ["O", "12i", 0.008, 0.3622, 0.6345]], "relaxed_in": "r²SCAN", "starting_structure": "a calculated one from the Alexandria database"}, "values": {"neel_temperature_K": 120, "mean_field_temperature_K": 141, "curie_weiss_temperature_K": -185, "model_keeps_the_order": true, "magnon_bandwidth_meV": 45, "fastest_magnon_speed_km_per_s": 31, "slowest_magnon_speed_km_per_s": 21, "mean_spins_with_what_they_induce_μB": {"Pd": 1.89}, "chief_couplings": [{"pair": "Pd–Pd", "distance_Å": 4.6, "neighbours": 2, "spins": "opposed", "J_meV": -3.27}, {"pair": "Pd–Pd", "distance_Å": 5.19, "neighbours": 6, "spins": "parallel", "J_meV": -0.95}, {"pair": "Pd–Pd", "distance_Å": 6.94, "neighbours": 12, "spins": "opposed", "J_meV": -2.94}]}, "ground_state": {"method": "r²SCAN", "program": "dft", "energy_above_hull_meV_per_atom": 16, "magnetic_order": "antiferromagnetic"}, "notes_on_the_results": {"notes": ["In this calculation it is an insulator.", "All of one atom's couplings add up to: Pd +36.4 meV. In such a sum each counts as positive where it favours this order. The model fades them out between 7 and 14 Å, and each sum is of the faded ones, though the chief couplings are given whole. In the model, parallel spins lie 42 meV per spin above this order, with the structure held.", "In the model this order is stable against every small turn, so no spiral, canting or other order lies lower.", "In our tests this response put near neighbours' couplings up to about 4 meV too far in favour of the order that it started from. With couplings as weak as these, that can decide whether the order is stable, and raise its temperature and its magnons' energies and speeds.", "The remaining notes are on the crystal's structure and ground state.", "Without a U, the gap in r²SCAN of a compound with moments on an open d shell can be several times too narrow."]}, "run_times": {"this_property": ["r²SCAN single point (18 atoms, 75 k-points, spin-polarised, light settings): 14 s on 4 vCPUs (AMD EPYC).", "r²SCAN single point with exchange couplings (18 atoms, 144 k-points, spin-polarised): 3.6 min on 16 vCPUs (AMD EPYC).", "UppASD, classical Heisenberg Monte Carlo temperature scan with the model's ground state and spin waves (2 spins and 108 couplings per cell, supercells of some thousands of spins): 31 s on 16 vCPUs (AMD EPYC).", "Together these used 68 vCPU-minutes."]}}